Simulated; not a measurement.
{"formula": "MnRh2Ga3", "space_group": "P4/mmm", "property": "magnetic ground state among collinear orders", "method": {"name": "r²SCAN", "program": "dft", "known_error": "On metals of V to Ni other than oxides and halides in our tests, it told rightly whether a magnet has a net moment or is an antiferromagnet in 82 of 96, made strong magnets' net moments 14% too large on average, and gave moments to 13 of 22 that have no magnetic order. Its competing phases and elements may have used any of our builds. Put on one zero, their energies agreed within 0.13 meV per atom in nine of ten, but about one magnetic run in fifty ended in another state."}, "notes": ["The moments are spins alone, and a site's is that within a sphere whose radius is about 0.4 of its atom's shortest bond.", "A label such as Ga2 counts that element's sites, in the structure's order.", "Plain r²SCAN's moments in the antiferromagnetic metals that we tested were about right where the measured ones are large, but 1 to 2 μB too high where those are about 2 μB or less. Plain r²SCAN also gives moments, small or large, to many metals that have no magnetic order."], "caution": "Some of these results are doubtful; see the notes after them.", "values": {"magnetic_order": "antiferromagnetic", "kind_of_order_is_decided_in_this_method": true, "net_moment_μB_per_formula_unit": 0.0, "site_moments_μB": {"Mn": [3.23, -3.23], "Rh": [0.14, -0.14], "Ga2": [0.08, -0.08]}, "list_of_orders": [{"order": "the ground state's order (spins opposed in none of the Mn–Mn pairs at 2.92 Å, none at 4.14 Å and all at 9.59 Å)", "energy_meV_per_magnetic_atom": -9.5}, {"order": "spins opposed in none of the Mn–Mn pairs at 2.92 Å, none at 4.14 Å and half at 9.59 Å", "energy_meV_per_magnetic_atom": -2.8}, {"order": "parallel spins", "energy_meV_per_magnetic_atom": 0}, {"order": "spins opposed in 1/4 of the Mn–Mn pairs at 2.92 Å, half at 4.14 Å and none at 9.59 Å", "energy_meV_per_magnetic_atom": 41}, {"order": "spins opposed in all of the Mn–Mn pairs at 2.92 Å, none at 4.14 Å and none at 9.59 Å", "energy_meV_per_magnetic_atom": 175}]}, "structure": {"cell": {"a": 2.938, "c": 9.516}, "sites": [["Mn", "1a", 0, 0, 0], ["Rh", "2g", 0, 0, 0.3382], ["Ga", "1d", 0.5, 0.5, 0.5], ["Ga", "2h", 0.5, 0.5, 0.1731]], "relaxed_in": "r²SCAN", "starting_structure": "a calculated one from the Alexandria database"}, "ground_state": {"method": "r²SCAN", "program": "dft", "energy_above_hull_meV_per_atom": 50}, "notes_on_the_results": {"notes": ["By their coarse meshes of k-points, the list's energies can be several meV off.", "Spins are parallel out to 9.29 Å, and opposed in all of the Mn–Mn pairs at 9.52 Å and in all at 9.96 Å. The spins form alternating (001) layers, 9.5 Å apart.", "This is the lowest state found from nine collinear starts. The list's distances and energies, per Mn, are from rougher runs with fewer k-points, on the structure relaxed from parallel spins. With the two compared states relaxed and with the full k-points, this state lies 4.8 meV per Mn below parallel spins. The list leaves out further states, from +56 up."]}}